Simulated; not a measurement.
{"formula": "K2SeI2Br4", "space_group": "I4/m", "property": "effective masses", "method": {"name": "r²SCAN+rVV10 without spin–orbit coupling or phonons, as the bare bands' conductivity masses, averaged over each edge's carriers at 300 K", "program": "Our DFT code and BoltzTraP2 26.3.1", "known_error": "In our tests against HSE06 with spin–orbit coupling, r²SCAN's mean masses were 8% off for the electrons of 12 semiconductors and 13% off for the holes of nine, which were mostly too light."}, "notes": ["A carrier's mass is the harmonic mean over directions.", "The distance to the next band is the least at one k-point, among the states within 0.1 eV of the edge.", "Spin–orbit coupling on its heavy atoms can change the masses markedly.", "Spin–orbit coupling splits a degenerate valence top, and can make the holes' density-of-states mass lighter.", "Coordinates of k are in the reciprocal axes of the conventional cell.", "The remaining notes are on the crystal's structure and ground state.", "The gap of a halide in r²SCAN+rVV10 is typically 25 to 35% too narrow, by our tests.", "With spin–orbit coupling a gap in r²SCAN+rVV10 is usually too narrow, so it needn't be nearer the real one than the gap without."], "caution": "Some of these results are doubtful; see the notes after them.", "values": {"electron_mass_mₑ": 0.54, "electron_masses_by_direction_mₑ": {"in the ab plane": 0.73, "along c": 0.36}, "electron_density_of_states_mass_mₑ": 1.4, "effective_density_of_conduction_states_at_300_K_per_cm3": 4.3e+19, "conduction_bottom_at": "zone-boundary point k = (0.5, 0, 0.5)", "distance_to_the_next_conduction_band_eV": 0.89, "hole_mass_mₑ": 1.6, "hole_masses_by_direction_mₑ": {"in the ab plane": 3.2, "along c": 0.81}, "hole_density_of_states_mass_mₑ": 5.0, "effective_density_of_valence_states_at_300_K_per_cm3": 2.8e+20, "valence_top_at": "Γ", "distance_to_the_next_valence_band_eV": 0.0}, "structure": {"cell": {"a": 7.31, "c": 11.234}, "sites": [["K", "4d", 0, 0.5, 0.25], ["Se", "2a", 0, 0, 0], ["I", "4e", 0, 0, 0.2499], ["Br", "8h", 0.1882, 0.3, 0]], "relaxed_in": "r²SCAN+rVV10", "starting_structure": "a calculated one, made by putting other elements into a structure from the Materials Project or the Crystallography Open Database and relaxing it with the learned potential PET-OMat"}, "ground_state": {"method": "r²SCAN+rVV10", "program": "our DFT code", "energy_above_hull_meV_per_atom": 30, "magnetic_order": "none"}, "repeats": [{"of": "a calculation of effective masses", "report": ["Carrier masses, on the structure that our DFT code relaxed, by BoltzTraP2 on VASP's bands in r²SCAN+rVV10 without spin–orbit coupling, whose gap is 1.74 eV. They are averaged over the carriers in all of a band edge's valleys at 300 K, with one relaxation time. Below, k is in the reciprocal axes of the conventional cell.", "Electrons, whose edge lies at the zone-boundary point k = (0.5, 0, 0.5): 0.73 mₑ in the ab plane and 0.36 along c, with a harmonic mean of 0.54. Their density-of-states mass, with all bands and valleys, is 1.42 mₑ. At the edge's own wavevector, the next band lies 1.07 eV higher. Among the states within 0.1 eV of the edge, that vertical distance falls to about 0.89 eV.", "Holes, whose edge lies at Γ: 3.22 mₑ in the ab plane and 0.81 along c, with a harmonic mean of 1.61. Their density-of-states mass, with all bands and valleys, is 4.97 mₑ. Two bands meet at the edge, to within 5 meV.", "Each run chooses its own uniform k-mesh, which here has 200 points, so part of any difference from another run may be the mesh's."], "run_times": {"this_calculation": ["BoltzTraP2, band interpolation and Boltzmann transport (9 atoms, 6 bands, 618 irreducible k-points): 15 s on 4 vCPUs (AMD EPYC)."]}}], "notes_on_the_results": {"notes": ["Two bands meet at the valence top, to within 5 meV.", "HSE06 puts the valence top at zone-boundary point k = (0, 0, 1), so the holes' masses may differ from these."]}, "run_times": {"this_property": ["Our DFT code, r²SCAN+rVV10 single point with band energies (9 atoms, 32 k-points, bands at 34 k-points): 11 s on 4 vCPUs (Intel Xeon).", "Our DFT code, r²SCAN+rVV10 single point with band energies, 5 runs (9 atoms, 32 k-points): from 10 s (bands at 268 k-points) to 19 s (bands at 320 k-points) on 16 vCPUs (Intel Xeon), summing to 70 s.", "BoltzTraP2, band interpolation and Boltzmann transport (9 atoms, 6 bands, 623 irreducible k-points): 15 s on 4 vCPUs (AMD EPYC).", "Together these used 20 vCPU-minutes."]}}